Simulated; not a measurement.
{"formula": "LiCuPdCl6", "space_group": "P4_2nm", "property": "effective masses", "method": {"name": "r²SCAN without spin–orbit coupling or phonons, as the bare bands' conductivity masses, averaged over each edge's carriers at 300 K", "program": "The DFT code and BoltzTraP2 26.3.1", "known_error": "We have no test on magnets or on bands as narrow as its holes', whose masses depend strongly on the functional, and whose real carriers often hop as small polarons."}, "notes": ["A carrier's mass is the harmonic mean over directions.", "The distance to the next band is the least at one k-point, among the states within 0.1 eV of the edge.", "The moments are held in their order, which a real crystal may have lost at 300 K. Another order, even of nearly the same energy, can halve or double a heavy mass.", "Values are capped at 50 mₑ. A heavier mass is only rough, and the interpolation's noise can make it far too light.", "The remaining notes are on the crystal's structure and ground state.", "r²SCAN binds monovalent Cu in halides too weakly against divalent Cu and the metal, by 0.3 to 0.5 eV for each Cu atom in our tests against measurement. So it makes the real CuCl, CuBr and CuI unstable, and halides with less Cu too stable.", "r²SCAN can choose the wrong magnetic order, or give one to a crystal that really has none."], "caution": "Some of these results are doubtful; see the notes after them.", "structure": {"cell": {"a": 6.015, "c": 10.486}, "sites": [["Li", "2a", 0, 0, 0], ["Cu", "2a", 0, 0, 0.3268], ["Pd", "2a", 0, 0, 0.6653], ["Cl", "4c", 0.1811, 0.1811, 0.4957], ["Cl", "4c", 0.1869, 0.1869, 0.8265], ["Cl", "4c", 0.1925, 0.1925, 0.1746]], "relaxed_in": "r²SCAN", "starting_structure": "a calculated one from the Alexandria database"}, "values": {"electron_mass_mₑ": 0.78, "electron_masses_by_direction_mₑ": {"in the ab plane": 0.52, "along c": 33}, "electron_density_of_states_mass_mₑ": 2.4, "effective_density_of_conduction_states_at_300_K_per_cm3": 9.4e+19, "distance_to_the_next_conduction_band_of_its_spin_eV": 0.0, "hole_mass_mₑ": 4.6, "hole_masses_by_direction_mₑ": {"in the ab plane": 3.1, "along c": "over 50"}, "hole_density_of_states_mass_mₑ": 8.9, "effective_density_of_valence_states_at_300_K_per_cm3": 6.7e+20, "distance_to_the_next_valence_band_of_its_spin_eV": 0.0}, "ground_state": {"method": "r²SCAN", "program": "dft", "energy_above_hull_meV_per_atom": 49, "magnetic_order": "antiferromagnetic"}, "notes_on_the_results": {"notes": ["Holes: 3.11 mₑ in the ab plane and 64 along c, with a harmonic mean of 4.55. Their density-of-states mass, with all bands and valleys, is 8.91 mₑ. At the edge's own wavevector, the next band of its spin lies 0.11 eV lower. Among the states within 0.1 eV of the edge, that vertical distance falls to zero.", "The gap of these bands, 0.45 eV, is well under HSE06's, 1.51, but HSE06 can overstate the gaps of such compounds, so either may be the nearer.", "The magnetic cell is twice as large as the crystal's primitive cell. That folds the bands, so the next band can be the same one, brought from another wavevector.", "The remaining notes are on the crystal's structure and ground state.", "Without a U, the gap in r²SCAN of a compound with moments on an open d shell can be several times too narrow."]}, "run_times": {"this_property": ["r²SCAN single point with band energies, 10 runs (36 atoms, 75 k-points, spin-polarised): from 49 s (bands at 12 k-points) to 8.2 min (bands at 160 k-points) on 16 vCPUs, summing to 47 min.", "BoltzTraP2, band interpolation and Boltzmann transport (36 atoms, 20 bands, 560 irreducible k-points): 12 s on 4 vCPUs (AMD EPYC).", "Together these used 13 vCPU-hours."]}}